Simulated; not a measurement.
{"material": "amorphous Ba₀.₇Al₀.₃O₁.₁₅ on GaN", "family": "amorphous insulators on GaN and silicon carbide", "design": {"channel": "GaN", "host": "Ba", "guest": "Al", "share": 0.3, "nitrogen": 0}, "what": "one periodic stack of amorphous Ba₀.₇Al₀.₃O₁.₁₅ and GaN(0001), with two interfaces", "formula": "Al14Ba33Ga120H18N120O63", "method": "Quenched from the melt with the learned potential PET-MAD, and partly relaxed in r²SCAN with the channel's inner planes held. The barriers use this stack's line-up, HSE06 edges for the channel, and dielectric-dependent PBE0 edges for the vibrating glass. The channel is two mirrored halves, whose backs are capped with hydrogen and face each other across a gap.", "check_against_measurements": {"summary": "Barriers for holes were compared with 18 photoemission values from three groups, mostly of simple oxides on GaN. A change of insulator within one group's values was 0.63 eV off, against 1.03 eV for predicting no change, but among the metal oxides alone it was hardly better than predicting no change. Barriers for electrons failed the same check (1.6 eV off, no better than no change), and oxynitrides, the interface's own dipole and the other properties are unchecked.", "properties": {"barrier for holes": {"bar": "missed, with an error in a change of 0.63 eV, where 0.5 was allowed and predicting no change gives 1.03", "least_change_taken_as_resolved": "0.65 eV"}}, "failed": {"barrier for electrons": "an error in a change of 1.63 eV, against a bar of 0.50 and 1.60 for predicting no change"}}, "known_limit": "Against 12 measured cases on GaN and SiC, ten of this method's conduction edges were within about 0.8 eV, as often high as low. MgO's was about 3 eV too low, and that of an oxide of Al and Ti 1.5 eV too high. So a change in the barrier for electrons between insulators was no better than predicting none.", "caveats": ["By our own rule, a cell is partly crystallised if its cations' strongest Bragg peak is over half a perfect crystal's. Glassy ones have 0.15 to 0.4 of it, and some lie between.", "The hybrid's gaps of these glasses can miss those of real films by about 2 eV either way. Silica's is 9.9 eV against a measured 8.9 (Afanas'ev and Stesmans, 2000), and MgO's barriers on GaN are 2.3 eV for holes and 0.1 for electrons, against a measured 1.2 and 2.8 (Supardan and colleagues, 2019)."], "quench_ps": 13.8, "partly_crystallised": false, "strongest_bragg_peak_of_the_cations": 0.268, "barriers_ev": {"electrons": 1.263, "holes": 0.31}, "r2scan_gap_at_one_k_point_ev": 1.738, "largest_force_left_ev_angstrom": 0.089, "structure_from_learned_potential": {"lattice_angstrom": [[9.567, 5.524, 0.0], [-9.567, 5.524, 0.0], [0.0, 0.0, 51.002]], "sites_fractional": [["Ga", 0.0097, 0.5018, 0.5546], ["Ga", 0.1649, 0.8395, 0.5496], ["Ga", 0.0013, 0.0044, 0.55], ["Ga", 0.1892, 0.3458, 0.548], ["Ga", 0.3325, 0.6734, 0.5384], ["Ga", 0.3349, 0.17, 0.5497], ["Ga", 0.479, 0.493, 0.5494], ["Ga", 0.6489, 0.816, 0.5507], ["Ga", 0.5035, 0.0102, 0.5508], ["Ga", 0.6686, 0.3393, 0.5524], ["Ga", 0.8284, 0.6675, 0.5516], ["Ga", 0.8344, 0.1669, 0.5547], ["N", 0.1633, 0.6713, 0.5374], ["N", 0.3345, 0.0032, 0.5371], ["N", 0.1697, 0.1701, 0.5368], ["N", 0.3342, 0.5108, 0.5323], ["N", 0.4999, 0.8429, 0.5365], ["N", 0.5001, 0.3361, 0.5378], ["N", 0.6561, 0.6558, 0.5374], ["N", 0.8248, 0.993, 0.5401], ["N", 0.6731, 0.1737, 0.5389], ["N", 0.8403, 0.5023, 0.5402], ["N", 0.9962, 0.8346, 0.5375], ["N", 0.0084, 0.3339, 0.5402], ["Ga", 0.1615, 0.6665, 0.4982], ["Ga", 0.3338, 0.0005, 0.4992], ["Ga", 0.167, 0.1663, 0.4988], ["Ga", 0.3338, 0.4986, 0.4956], ["Ga", 0.5042, 0.8384, 0.4978], ["Ga", 0.5007, 0.3335, 0.4995], ["Ga", 0.6657, 0.665, 0.4995], ["Ga", 0.8323, 0.9999, 0.5006], ["Ga", 0.6687, 0.1686, 0.5003], ["Ga", 0.8341, 0.5, 0.5008], ["Ga", 0.9986, 0.8333, 0.4994], ["Ga", 0.0003, 0.3332, 0.5008], ["N", 0.0, 0.5, 0.4867], ["N", 0.1667, 0.8333, 0.4867], ["N", 0.0, 0.0, 0.4867], ["N", 0.1667, 0.3333, 0.4867], ["N", 0.3333, 0.6667, 0.4867], ["N", 0.3333, 0.1667, 0.4867], ["N", 0.5, 0.5, 0.4867], ["N", 0.6667, 0.8333, 0.4867], ["N", 0.5, 0.0, 0.4867], ["N", 0.6667, 0.3333, 0.4867], ["N", 0.8333, 0.6667, 0.4867], ["N", 0.8333, 0.1667, 0.4867], ["Ga", 0.0, 0.5, 0.4483], ["Ga", 0.1667, 0.8333, 0.4483], ["Ga", 0.0, 0.0, 0.4483], ["Ga", 0.1667, 0.3333, 0.4483], ["Ga", 0.3333, 0.6667, 0.4483], ["Ga", 0.3333, 0.1667, 0.4483], ["Ga", 0.5, 0.5, 0.4483], ["Ga", 0.6667, 0.8333, 0.4483], ["Ga", 0.5, 0.0, 0.4483], ["Ga", 0.6667, 0.3333, 0.4483], ["Ga", 0.8333, 0.6667, 0.4483], ["Ga", 0.8333, 0.1667, 0.4483], ["N", 0.1667, 0.6667, 0.4357], ["N", 0.3333, 1.0, 0.4357], ["N", 0.1667, 0.1667, 0.4357], ["N", 0.3333, 0.5, 0.4357], ["N", 0.5, 0.8333, 0.4357], ["N", 0.5, 0.3333, 0.4357], ["N", 0.6667, 0.6667, 0.4357], ["N", 0.8333, 1.0, 0.4357], ["N", 0.6667, 0.1667, 0.4357], ["N", 0.8333, 0.5, 0.4357], ["N", 0.0, 0.8333, 0.4357], ["N", 1.0, 0.3333, 0.4357], ["Ga", 0.1667, 0.6667, 0.3974], ["Ga", 0.3333, 1.0, 0.3974], ["Ga", 0.1667, 0.1667, 0.3974], ["Ga", 0.3333, 0.5, 0.3974], ["Ga", 0.5, 0.8333, 0.3974], ["Ga", 0.5, 0.3333, 0.3974], ["Ga", 0.6667, 0.6667, 0.3974], ["Ga", 0.8333, 1.0, 0.3974], ["Ga", 0.6667, 0.1667, 0.3974], ["Ga", 0.8333, 0.5, 0.3974], ["Ga", 0.0, 0.8333, 0.3974], ["Ga", 1.0, 0.3333, 0.3974], ["N", 0.0, 0.5, 0.3848], ["N", 0.1667, 0.8333, 0.3848], ["N", 0.0, 0.0, 0.3848], ["N", 0.1667, 0.3333, 0.3848], ["N", 0.3333, 0.6667, 0.3848], ["N", 0.3333, 0.1667, 0.3848], ["N", 0.5, 0.5, 0.3848], ["N", 0.6667, 0.8333, 0.3848], ["N", 0.5, 0.0, 0.3848], ["N", 0.6667, 0.3333, 0.3848], ["N", 0.8333, 0.6667, 0.3848], ["N", 0.8333, 0.1667, 0.3848], ["Ga", 0.0, 0.5, 0.3464], ["Ga", 0.1667, 0.8333, 0.3464], ["Ga", 0.0, 0.0, 0.3464], ["Ga", 0.1667, 0.3333, 0.3464], ["Ga", 0.3333, 0.6667, 0.3464], ["Ga", 0.3333, 0.1667, 0.3464], ["Ga", 0.5, 0.5, 0.3464], ["Ga", 0.6667, 0.8333, 0.3464], ["Ga", 0.5, 0.0, 0.3464], ["Ga", 0.6667, 0.3333, 0.3464], ["Ga", 0.8333, 0.6667, 0.3464], ["Ga", 0.8333, 0.1667, 0.3464], ["N", 0.1667, 0.6667, 0.3339], ["N", 0.3333, 1.0, 0.3339], ["N", 0.1667, 0.1667, 0.3339], ["N", 0.3333, 0.5, 0.3339], ["N", 0.5, 0.8333, 0.3339], ["N", 0.5, 0.3333, 0.3339], ["N", 0.6667, 0.6667, 0.3339], ["N", 0.8333, 1.0, 0.3339], ["N", 0.6667, 0.1667, 0.3339], ["N", 0.8333, 0.5, 0.3339], ["N", 0.0, 0.8333, 0.3339], ["N", 1.0, 0.3333, 0.3339], ["H", 0.3333, 1.0, 0.3139], ["H", 0.1667, 0.1667, 0.3139], ["H", 0.3333, 0.5, 0.3139], ["H", 0.5, 0.8333, 0.3139], ["H", 0.6667, 0.6667, 0.3139], ["H", 0.6667, 0.1667, 0.3139], ["H", 0.8333, 0.5, 0.3139], ["H", 0.0, 0.8333, 0.3139], ["H", 1.0, 0.3333, 0.3139], ["Ga", 0.0072, 0.4991, 0.996], ["Ga", 0.1678, 0.8436, 0.9959], ["Ga", 0.9948, 0.0111, 0.0037], ["Ga", 0.1761, 0.3203, 0.001], ["Ga", 0.3376, 0.6683, 0.9984], ["Ga", 0.333, 0.1846, 0.0019], ["Ga", 0.4966, 0.496, 0.0101], ["Ga", 0.6663, 0.8293, 0.0016], ["Ga", 0.5091, 0.9994, 0.9982], ["Ga", 0.6661, 0.3308, 0.9978], ["Ga", 0.8276, 0.6576, 0.9975], ["Ga", 0.855, 0.1629, 0.0003], ["N", 0.1701, 0.6737, 0.0096], ["N", 0.341, 0.0114, 0.0094], ["N", 0.1641, 0.158, 0.017], ["N", 0.3305, 0.5011, 0.0135], ["N", 0.4992, 0.8317, 0.013], ["N", 0.506, 0.3339, 0.0151], ["N", 0.6669, 0.6629, 0.0135], ["N", 0.8232, 0.9913, 0.016], ["N", 0.6793, 0.1675, 0.0099], ["N", 0.8375, 0.4965, 0.0107], ["N", 0.9947, 0.835, 0.0098], ["N", 0.0127, 0.3378, 0.0118], ["Ga", 0.1665, 0.6676, 0.0491], ["Ga", 0.3341, 0.0006, 0.0495], ["Ga", 0.1665, 0.166, 0.0535], ["Ga", 0.33, 0.5008, 0.0521], ["Ga", 0.4995, 0.8332, 0.0508], ["Ga", 0.5012, 0.3308, 0.0529], ["Ga", 0.6701, 0.6692, 0.052], ["Ga", 0.832, 0.9996, 0.0528], ["Ga", 0.6685, 0.1665, 0.0495], ["Ga", 0.8343, 0.4993, 0.0495], ["Ga", 0.9998, 0.8331, 0.0496], ["Ga", 0.0012, 0.3349, 0.0503], ["N", 0.0, 0.5, 0.0635], ["N", 0.1667, 0.8333, 0.0635], ["N", 0.0, 0.0, 0.0635], ["N", 0.1667, 0.3333, 0.0635], ["N", 0.3333, 0.6667, 0.0635], ["N", 0.3333, 0.1667, 0.0635], ["N", 0.5, 0.5, 0.0635], ["N", 0.6667, 0.8333, 0.0635], ["N", 0.5, 0.0, 0.0635], ["N", 0.6667, 0.3333, 0.0635], ["N", 0.8333, 0.6667, 0.0635], ["N", 0.8333, 0.1667, 0.0635], ["Ga", 0.0, 0.5, 0.1018], ["Ga", 0.1667, 0.8333, 0.1018], ["Ga", 0.0, 0.0, 0.1018], ["Ga", 0.1667, 0.3333, 0.1018], ["Ga", 0.3333, 0.6667, 0.1018], ["Ga", 0.3333, 0.1667, 0.1018], ["Ga", 0.5, 0.5, 0.1018], ["Ga", 0.6667, 0.8333, 0.1018], ["Ga", 0.5, 0.0, 0.1018], ["Ga", 0.6667, 0.3333, 0.1018], ["Ga", 0.8333, 0.6667, 0.1018], ["Ga", 0.8333, 0.1667, 0.1018], ["N", 0.1667, 0.6667, 0.1144], ["N", 0.3333, 1.0, 0.1144], ["N", 0.1667, 0.1667, 0.1144], ["N", 0.3333, 0.5, 0.1144], ["N", 0.5, 0.8333, 0.1144], ["N", 0.5, 0.3333, 0.1144], ["N", 0.6667, 0.6667, 0.1144], ["N", 0.8333, 1.0, 0.1144], ["N", 0.6667, 0.1667, 0.1144], ["N", 0.8333, 0.5, 0.1144], ["N", 0.0, 0.8333, 0.1144], ["N", 1.0, 0.3333, 0.1144], ["Ga", 0.1667, 0.6667, 0.1528], ["Ga", 0.3333, 1.0, 0.1528], ["Ga", 0.1667, 0.1667, 0.1528], ["Ga", 0.3333, 0.5, 0.1528], ["Ga", 0.5, 0.8333, 0.1528], ["Ga", 0.5, 0.3333, 0.1528], ["Ga", 0.6667, 0.6667, 0.1528], ["Ga", 0.8333, 1.0, 0.1528], ["Ga", 0.6667, 0.1667, 0.1528], ["Ga", 0.8333, 0.5, 0.1528], ["Ga", 0.0, 0.8333, 0.1528], ["Ga", 1.0, 0.3333, 0.1528], ["N", 0.0, 0.5, 0.1653], ["N", 0.1667, 0.8333, 0.1653], ["N", 0.0, 0.0, 0.1653], ["N", 0.1667, 0.3333, 0.1653], ["N", 0.3333, 0.6667, 0.1653], ["N", 0.3333, 0.1667, 0.1653], ["N", 0.5, 0.5, 0.1653], ["N", 0.6667, 0.8333, 0.1653], ["N", 0.5, 0.0, 0.1653], ["N", 0.6667, 0.3333, 0.1653], ["N", 0.8333, 0.6667, 0.1653], ["N", 0.8333, 0.1667, 0.1653], ["Ga", 0.0, 0.5, 0.2037], ["Ga", 0.1667, 0.8333, 0.2037], ["Ga", 0.0, 0.0, 0.2037], ["Ga", 0.1667, 0.3333, 0.2037], ["Ga", 0.3333, 0.6667, 0.2037], ["Ga", 0.3333, 0.1667, 0.2037], ["Ga", 0.5, 0.5, 0.2037], ["Ga", 0.6667, 0.8333, 0.2037], ["Ga", 0.5, 0.0, 0.2037], ["Ga", 0.6667, 0.3333, 0.2037], ["Ga", 0.8333, 0.6667, 0.2037], ["Ga", 0.8333, 0.1667, 0.2037], ["N", 0.1667, 0.6667, 0.2162], ["N", 0.3333, 1.0, 0.2162], ["N", 0.1667, 0.1667, 0.2162], ["N", 0.3333, 0.5, 0.2162], ["N", 0.5, 0.8333, 0.2162], ["N", 0.5, 0.3333, 0.2162], ["N", 0.6667, 0.6667, 0.2162], ["N", 0.8333, 1.0, 0.2162], ["N", 0.6667, 0.1667, 0.2162], ["N", 0.8333, 0.5, 0.2162], ["N", 0.0, 0.8333, 0.2162], ["N", 1.0, 0.3333, 0.2162], ["H", 0.3333, 1.0, 0.2362], ["H", 0.1667, 0.1667, 0.2362], ["H", 0.3333, 0.5, 0.2362], ["H", 0.5, 0.8333, 0.2362], ["H", 0.6667, 0.6667, 0.2362], ["H", 0.6667, 0.1667, 0.2362], ["H", 0.8333, 0.5, 0.2362], ["H", 0.0, 0.8333, 0.2362], ["H", 1.0, 0.3333, 0.2362], ["Ba", 0.4033, 0.1046, 0.9421], ["Ba", 0.7691, 0.5454, 0.684], ["O", 0.3355, 0.149, 0.5868], ["O", 0.1546, 0.9921, 0.632], ["Ba", 0.0969, 0.0386, 0.8767], ["Ba", 0.0283, 0.6428, 0.7518], ["O", 0.5119, 0.5, 0.671], ["O", 0.5079, 0.9288, 0.7134], ["Ba", 0.8132, 0.4649, 0.9316], ["Ba", 0.5894, 0.5325, 0.6132], ["Ba", 0.0286, 0.1415, 0.7887], ["O", 0.5682, 0.2127, 0.8988], ["Ba", 0.3454, 0.9492, 0.6613], ["Al", 0.3396, 0.4439, 0.7852], ["Al", 0.4604, 0.457, 0.7045], ["O", 0.0684, 0.4614, 0.7258], ["O", 0.7806, 0.7155, 0.6428], ["O", 0.4996, 0.0184, 0.5872], ["Ba", 0.788, 0.827, 0.7445], ["O", 0.3363, 0.297, 0.7994], ["O", 0.7461, 0.9906, 0.6554], ["O", 0.6791, 0.8289, 0.9659], ["O", 0.1073, 0.9427, 0.7854], ["O", 0.3529, 0.2853, 0.9186], ["Al", 0.0904, 0.8085, 0.6967], ["O", 0.3816, 0.6678, 0.9626], ["O", 0.9547, 0.0875, 0.9114], ["O", 0.8097, 0.6793, 0.5866], ["Ba", 0.2011, 0.7015, 0.9308], ["O", 0.514, 0.967, 0.9623], ["O", 0.791, 0.6337, 0.9624], ["Ba", 0.5549, 0.7679, 0.6757], ["Ba", 0.878, 0.7582, 0.813], ["O", 0.068, 0.5234, 0.5891], ["O", 0.6026, 0.3703, 0.8214], ["O", 0.5731, 0.7509, 0.5839], ["O", 0.2925, 0.5223, 0.8106], ["O", 0.935, 0.6324, 0.8496], ["Ba", 0.9532, 0.9426, 0.6644], ["Ba", 0.5725, 0.193, 0.7236], ["Ba", 0.9301, 0.8842, 0.9443], ["Al", 0.5355, 0.8268, 0.951], ["Al", 0.2692, 0.9435, 0.7876], ["O", 0.0094, 0.5472, 0.8958], ["O", 0.7703, 0.9489, 0.7994], ["O", 0.6084, 0.5468, 0.7254], ["Ba", 0.7916, 0.9124, 0.6076], ["O", 0.3575, 0.7346, 0.6468], ["O", 0.5568, 0.3304, 0.7647], ["Ba", 0.5171, 0.5066, 0.946], ["Ba", 0.9811, 0.676, 0.6177], ["O", 0.6029, 0.7589, 0.8396], ["O", 0.3317, 0.5056, 0.7083], ["Al", 0.4954, 0.1662, 0.5999], ["O", 0.1657, 0.8711, 0.9604], ["O", 0.3199, 0.9332, 0.7545], ["O", 0.3241, 0.6806, 0.7489], ["Ba", 0.4195, 0.027, 0.8498], ["Ba", 0.1584, 0.5466, 0.6759], ["Al", 0.7355, 0.94, 0.8339], ["Ba", 0.4538, 0.4655, 0.8408], ["O", 0.7625, 0.3041, 0.688], ["O", 0.7963, 0.6237, 0.7686], ["O", 0.4144, 0.0917, 0.8012], ["O", 0.1976, 0.8247, 0.8755], ["O", 0.1693, 0.8546, 0.5859], ["Ba", 0.1754, 0.6254, 0.8393], ["Ba", 0.9322, 0.2227, 0.7045], ["O", 0.3008, 0.2983, 0.9755], ["O", 0.9797, 0.1287, 0.9759], ["O", 0.9642, 0.0739, 0.7399], ["O", 0.2236, 0.3799, 0.759], ["Ba", 0.2117, 0.1088, 0.7374], ["Ba", 0.482, 0.7806, 0.7918], ["O", 0.4955, 0.1729, 0.634], ["O", 0.5952, 0.4796, 0.8899], ["O", 0.1767, 0.9909, 0.6912], ["Al", 0.2384, 0.5067, 0.7364], ["O", 0.516, 0.5654, 0.777], ["Ba", 0.7162, 0.0676, 0.8991], ["O", 0.3312, 0.4107, 0.5771], ["Al", 0.3537, 0.8323, 0.7313], ["O", 0.683, 0.0518, 0.8498], ["O", 0.0413, 0.7095, 0.6675], ["O", 0.8862, 0.9502, 0.8489], ["Al", 0.0178, 0.6974, 0.8805], ["O", 0.2108, 0.7666, 0.7096], ["Al", 0.467, 0.2989, 0.8928], ["Ba", 0.0936, 0.3096, 0.6071], ["Ba", 0.7505, 0.3766, 0.8562], ["O", 0.2587, 0.8078, 0.8076], ["Al", 0.174, 0.0072, 0.5985], ["O", 0.0813, 0.2851, 0.6567], ["O", 0.0197, 0.4836, 0.9603], ["O", 0.5542, 0.8212, 0.9172], ["O", 0.3635, 0.2206, 0.8651], ["Al", 0.4834, 0.2707, 0.7964], ["Ba", 0.1191, 0.2885, 0.9364], ["Ba", 0.7051, 0.7449, 0.8839], ["O", 0.9424, 0.7594, 0.7159], ["Al", 0.6207, 0.5106, 0.7596], ["O", 0.6041, 0.3135, 0.9642], ["Ba", 0.3492, 0.7481, 0.5994], ["Ba", 0.7479, 0.2012, 0.641], ["O", 0.8481, 0.1661, 0.5904], ["Ba", 0.3044, 0.2426, 0.6599], ["O", 0.9417, 0.771, 0.9009], ["O", 0.6324, 0.3281, 0.5881], ["O", 0.4051, 0.2775, 0.7062], ["O", 0.0411, 0.0337, 0.5855]]}, "structure_after_r2scan": {"lattice_angstrom": [[9.567, 5.524, 0.0], [-9.567, 5.524, 0.0], [0.0, 0.0, 51.002]], "sites_fractional": [["Ga", 0.0079, 0.4992, 0.5545], ["Ga", 0.1638, 0.8373, 0.5495], ["Ga", 0.9997, 0.0022, 0.5498], ["Ga", 0.1879, 0.3447, 0.5483], ["Ga", 0.3322, 0.6723, 0.5391], ["Ga", 0.333, 0.1684, 0.5502], ["Ga", 0.4788, 0.4929, 0.5498], ["Ga", 0.6478, 0.8149, 0.5506], ["Ga", 0.5019, 0.0078, 0.5507], ["Ga", 0.6664, 0.3364, 0.5526], ["Ga", 0.8267, 0.6655, 0.5517], ["Ga", 0.8326, 0.1644, 0.5544], ["N", 0.1625, 0.6694, 0.5373], ["N", 0.3332, 0.0022, 0.5371], ["N", 0.1687, 0.169, 0.5369], ["N", 0.3336, 0.5097, 0.5325], ["N", 0.4992, 0.8418, 0.5363], ["N", 0.4983, 0.3347, 0.5381], ["N", 0.6554, 0.6549, 0.5373], ["N", 0.8238, 0.9911, 0.5398], ["N", 0.6715, 0.172, 0.5387], ["N", 0.8383, 0.5, 0.5402], ["N", 0.9951, 0.8327, 0.5374], ["N", 0.007, 0.3319, 0.54], ["Ga", 0.1617, 0.6664, 0.4985], ["Ga", 0.3337, 0.0006, 0.4993], ["Ga", 0.1672, 0.1664, 0.499], ["Ga", 0.3338, 0.4988, 0.4959], ["Ga", 0.5038, 0.8382, 0.498], ["Ga", 0.5005, 0.3333, 0.4998], ["Ga", 0.6655, 0.6647, 0.4996], ["Ga", 0.832, 0.9995, 0.5007], ["Ga", 0.6684, 0.1685, 0.5004], ["Ga", 0.8337, 0.4997, 0.501], ["Ga", 0.9984, 0.833, 0.4995], ["Ga", 0.0003, 0.3329, 0.5009], ["N", 0.0, 0.5, 0.4867], ["N", 0.1667, 0.8333, 0.4867], ["N", 0.0, 0.0, 0.4867], ["N", 0.1667, 0.3333, 0.4867], ["N", 0.3333, 0.6667, 0.4867], ["N", 0.3333, 0.1667, 0.4867], ["N", 0.5, 0.5, 0.4867], ["N", 0.6667, 0.8333, 0.4867], ["N", 0.5, 0.0, 0.4867], ["N", 0.6667, 0.3333, 0.4867], ["N", 0.8333, 0.6667, 0.4867], ["N", 0.8333, 0.1667, 0.4867], ["Ga", 0.0, 0.5, 0.4483], ["Ga", 0.1667, 0.8333, 0.4483], ["Ga", 0.0, 0.0, 0.4483], ["Ga", 0.1667, 0.3333, 0.4483], ["Ga", 0.3333, 0.6667, 0.4483], ["Ga", 0.3333, 0.1667, 0.4483], ["Ga", 0.5, 0.5, 0.4483], ["Ga", 0.6667, 0.8333, 0.4483], ["Ga", 0.5, 0.0, 0.4483], ["Ga", 0.6667, 0.3333, 0.4483], ["Ga", 0.8333, 0.6667, 0.4483], ["Ga", 0.8333, 0.1667, 0.4483], ["N", 0.1667, 0.6667, 0.4357], ["N", 0.3333, 1.0, 0.4357], ["N", 0.1667, 0.1667, 0.4357], ["N", 0.3333, 0.5, 0.4357], ["N", 0.5, 0.8333, 0.4357], ["N", 0.5, 0.3333, 0.4357], ["N", 0.6667, 0.6667, 0.4357], ["N", 0.8333, 1.0, 0.4357], ["N", 0.6667, 0.1667, 0.4357], ["N", 0.8333, 0.5, 0.4357], ["N", 0.0, 0.8333, 0.4357], ["N", 1.0, 0.3333, 0.4357], ["Ga", 0.1667, 0.6667, 0.3974], ["Ga", 0.3333, 1.0, 0.3974], ["Ga", 0.1667, 0.1667, 0.3974], ["Ga", 0.3333, 0.5, 0.3974], ["Ga", 0.5, 0.8333, 0.3974], ["Ga", 0.5, 0.3333, 0.3974], ["Ga", 0.6667, 0.6667, 0.3974], ["Ga", 0.8333, 1.0, 0.3974], ["Ga", 0.6667, 0.1667, 0.3974], ["Ga", 0.8333, 0.5, 0.3974], ["Ga", 0.0, 0.8333, 0.3974], ["Ga", 1.0, 0.3333, 0.3974], ["N", 0.0, 0.5, 0.3848], ["N", 0.1667, 0.8333, 0.3848], ["N", 0.0, 0.0, 0.3848], ["N", 0.1667, 0.3333, 0.3848], ["N", 0.3333, 0.6667, 0.3848], ["N", 0.3333, 0.1667, 0.3848], ["N", 0.5, 0.5, 0.3848], ["N", 0.6667, 0.8333, 0.3848], ["N", 0.5, 0.0, 0.3848], ["N", 0.6667, 0.3333, 0.3848], ["N", 0.8333, 0.6667, 0.3848], ["N", 0.8333, 0.1667, 0.3848], ["Ga", 0.0, 0.5, 0.3464], ["Ga", 0.1667, 0.8333, 0.3464], ["Ga", 0.0, 0.0, 0.3464], ["Ga", 0.1667, 0.3333, 0.3464], ["Ga", 0.3333, 0.6667, 0.3464], ["Ga", 0.3333, 0.1667, 0.3464], ["Ga", 0.5, 0.5, 0.3464], ["Ga", 0.6667, 0.8333, 0.3464], ["Ga", 0.5, 0.0, 0.3464], ["Ga", 0.6667, 0.3333, 0.3464], ["Ga", 0.8333, 0.6667, 0.3464], ["Ga", 0.8333, 0.1667, 0.3464], ["N", 0.1667, 0.6667, 0.3339], ["N", 0.3333, 1.0, 0.3339], ["N", 0.1667, 0.1667, 0.3339], ["N", 0.3333, 0.5, 0.3339], ["N", 0.5, 0.8333, 0.3339], ["N", 0.5, 0.3333, 0.3339], ["N", 0.6667, 0.6667, 0.3339], ["N", 0.8333, 1.0, 0.3339], ["N", 0.6667, 0.1667, 0.3339], ["N", 0.8333, 0.5, 0.3339], ["N", 0.0, 0.8333, 0.3339], ["N", 1.0, 0.3333, 0.3339], ["H", 0.3333, 1.0, 0.3139], ["H", 0.1667, 0.1667, 0.3139], ["H", 0.3333, 0.5, 0.3139], ["H", 0.5, 0.8333, 0.3139], ["H", 0.6667, 0.6667, 0.3139], ["H", 0.6667, 0.1667, 0.3139], ["H", 0.8333, 0.5, 0.3139], ["H", 0.0, 0.8333, 0.3139], ["H", 1.0, 0.3333, 0.3139], ["Ga", 0.0062, 0.4973, 0.9961], ["Ga", 0.1671, 0.8417, 0.9958], ["Ga", 0.9954, 0.0104, 0.0032], ["Ga", 0.1743, 0.3187, 0.0004], ["Ga", 0.3366, 0.6659, 0.9986], ["Ga", 0.3329, 0.1838, 0.0017], ["Ga", 0.495, 0.4943, 0.0092], ["Ga", 0.6662, 0.8284, 0.0015], ["Ga", 0.5082, 0.997, 0.998], ["Ga", 0.6655, 0.3292, 0.9976], ["Ga", 0.8271, 0.656, 0.9975], ["Ga", 0.8543, 0.162, 0.0002], ["N", 0.1697, 0.6725, 0.0097], ["N", 0.3408, 0.0103, 0.0093], ["N", 0.1641, 0.1576, 0.0168], ["N", 0.3293, 0.4992, 0.0137], ["N", 0.4992, 0.8303, 0.013], ["N", 0.506, 0.3331, 0.0149], ["N", 0.6659, 0.6614, 0.0134], ["N", 0.8242, 0.9908, 0.0157], ["N", 0.6784, 0.1655, 0.0098], ["N", 0.8367, 0.4949, 0.0108], ["N", 0.9947, 0.834, 0.0099], ["N", 0.0117, 0.3362, 0.0119], ["Ga", 0.1665, 0.6675, 0.049], ["Ga", 0.3341, 0.0007, 0.0492], ["Ga", 0.1664, 0.166, 0.0532], ["Ga", 0.33, 0.5005, 0.0519], ["Ga", 0.4995, 0.8331, 0.0507], ["Ga", 0.5013, 0.3311, 0.0526], ["Ga", 0.6696, 0.6686, 0.0517], ["Ga", 0.832, 0.9995, 0.0526], ["Ga", 0.6685, 0.1663, 0.0494], ["Ga", 0.8341, 0.4989, 0.0494], ["Ga", 0.9996, 0.8331, 0.0495], ["Ga", 0.0014, 0.3347, 0.0502], ["N", 0.0, 0.5, 0.0635], ["N", 0.1667, 0.8333, 0.0635], ["N", 0.0, 0.0, 0.0635], ["N", 0.1667, 0.3333, 0.0635], ["N", 0.3333, 0.6667, 0.0635], ["N", 0.3333, 0.1667, 0.0635], ["N", 0.5, 0.5, 0.0635], ["N", 0.6667, 0.8333, 0.0635], ["N", 0.5, 0.0, 0.0635], ["N", 0.6667, 0.3333, 0.0635], ["N", 0.8333, 0.6667, 0.0635], ["N", 0.8333, 0.1667, 0.0635], ["Ga", 0.0, 0.5, 0.1018], ["Ga", 0.1667, 0.8333, 0.1018], ["Ga", 0.0, 0.0, 0.1018], ["Ga", 0.1667, 0.3333, 0.1018], ["Ga", 0.3333, 0.6667, 0.1018], ["Ga", 0.3333, 0.1667, 0.1018], ["Ga", 0.5, 0.5, 0.1018], ["Ga", 0.6667, 0.8333, 0.1018], ["Ga", 0.5, 0.0, 0.1018], ["Ga", 0.6667, 0.3333, 0.1018], ["Ga", 0.8333, 0.6667, 0.1018], ["Ga", 0.8333, 0.1667, 0.1018], ["N", 0.1667, 0.6667, 0.1144], ["N", 0.3333, 1.0, 0.1144], ["N", 0.1667, 0.1667, 0.1144], ["N", 0.3333, 0.5, 0.1144], ["N", 0.5, 0.8333, 0.1144], ["N", 0.5, 0.3333, 0.1144], ["N", 0.6667, 0.6667, 0.1144], ["N", 0.8333, 1.0, 0.1144], ["N", 0.6667, 0.1667, 0.1144], ["N", 0.8333, 0.5, 0.1144], ["N", 0.0, 0.8333, 0.1144], ["N", 1.0, 0.3333, 0.1144], ["Ga", 0.1667, 0.6667, 0.1528], ["Ga", 0.3333, 1.0, 0.1528], ["Ga", 0.1667, 0.1667, 0.1528], ["Ga", 0.3333, 0.5, 0.1528], ["Ga", 0.5, 0.8333, 0.1528], ["Ga", 0.5, 0.3333, 0.1528], ["Ga", 0.6667, 0.6667, 0.1528], ["Ga", 0.8333, 1.0, 0.1528], ["Ga", 0.6667, 0.1667, 0.1528], ["Ga", 0.8333, 0.5, 0.1528], ["Ga", 0.0, 0.8333, 0.1528], ["Ga", 1.0, 0.3333, 0.1528], ["N", 0.0, 0.5, 0.1653], ["N", 0.1667, 0.8333, 0.1653], ["N", 0.0, 0.0, 0.1653], ["N", 0.1667, 0.3333, 0.1653], ["N", 0.3333, 0.6667, 0.1653], ["N", 0.3333, 0.1667, 0.1653], ["N", 0.5, 0.5, 0.1653], ["N", 0.6667, 0.8333, 0.1653], ["N", 0.5, 0.0, 0.1653], ["N", 0.6667, 0.3333, 0.1653], ["N", 0.8333, 0.6667, 0.1653], ["N", 0.8333, 0.1667, 0.1653], ["Ga", 0.0, 0.5, 0.2037], ["Ga", 0.1667, 0.8333, 0.2037], ["Ga", 0.0, 0.0, 0.2037], ["Ga", 0.1667, 0.3333, 0.2037], ["Ga", 0.3333, 0.6667, 0.2037], ["Ga", 0.3333, 0.1667, 0.2037], ["Ga", 0.5, 0.5, 0.2037], ["Ga", 0.6667, 0.8333, 0.2037], ["Ga", 0.5, 0.0, 0.2037], ["Ga", 0.6667, 0.3333, 0.2037], ["Ga", 0.8333, 0.6667, 0.2037], ["Ga", 0.8333, 0.1667, 0.2037], ["N", 0.1667, 0.6667, 0.2162], ["N", 0.3333, 1.0, 0.2162], ["N", 0.1667, 0.1667, 0.2162], ["N", 0.3333, 0.5, 0.2162], ["N", 0.5, 0.8333, 0.2162], ["N", 0.5, 0.3333, 0.2162], ["N", 0.6667, 0.6667, 0.2162], ["N", 0.8333, 1.0, 0.2162], ["N", 0.6667, 0.1667, 0.2162], ["N", 0.8333, 0.5, 0.2162], ["N", 0.0, 0.8333, 0.2162], ["N", 1.0, 0.3333, 0.2162], ["H", 0.3333, 1.0, 0.2362], ["H", 0.1667, 0.1667, 0.2362], ["H", 0.3333, 0.5, 0.2362], ["H", 0.5, 0.8333, 0.2362], ["H", 0.6667, 0.6667, 0.2362], ["H", 0.6667, 0.1667, 0.2362], ["H", 0.8333, 0.5, 0.2362], ["H", 0.0, 0.8333, 0.2362], ["H", 1.0, 0.3333, 0.2362], ["Ba", 0.4, 0.0993, 0.9421], ["Ba", 0.7584, 0.526, 0.6839], ["O", 0.3302, 0.1426, 0.5872], ["O", 0.1415, 0.9773, 0.6318], ["Ba", 0.0798, 0.0173, 0.8755], ["Ba", 0.0195, 0.6166, 0.7527], ["O", 0.5051, 0.4828, 0.6708], ["O", 0.4864, 0.9143, 0.7111], ["Ba", 0.8146, 0.4639, 0.9315], ["Ba", 0.5827, 0.5245, 0.6142], ["Ba", 0.002, 0.1199, 0.7862], ["O", 0.5477, 0.1929, 0.8974], ["Ba", 0.3506, 0.9355, 0.664], ["Al", 0.3191, 0.4147, 0.7848], ["Al", 0.4506, 0.4357, 0.7043], ["O", 0.058, 0.4402, 0.7252], ["O", 0.769, 0.7069, 0.6433], ["O", 0.4954, 0.0119, 0.5868], ["Ba", 0.7846, 0.7987, 0.7453], ["O", 0.3101, 0.2656, 0.7991], ["O", 0.7343, 0.9774, 0.6551], ["O", 0.6784, 0.8274, 0.9658], ["O", 0.0789, 0.9291, 0.7807], ["O", 0.3481, 0.2796, 0.9194], ["Al", 0.0775, 0.7836, 0.696], ["O", 0.379, 0.6627, 0.9631], ["O", 0.9471, 0.078, 0.9106], ["O", 0.8033, 0.6728, 0.5865], ["Ba", 0.1999, 0.6962, 0.9307], ["O", 0.5117, 0.9617, 0.9622], ["O", 0.7899, 0.6304, 0.9625], ["Ba", 0.5506, 0.7496, 0.676], ["Ba", 0.883, 0.7432, 0.8122], ["O", 0.0655, 0.5179, 0.5888], ["O", 0.5647, 0.3109, 0.8231], ["O", 0.5688, 0.7465, 0.5833], ["O", 0.2701, 0.4954, 0.8095], ["O", 0.9195, 0.61, 0.8503], ["Ba", 0.9463, 0.9311, 0.6652], ["Ba", 0.5608, 0.1743, 0.7238], ["Ba", 0.9263, 0.8786, 0.9436], ["Al", 0.5319, 0.8202, 0.9511], ["Al", 0.2301, 0.9111, 0.7844], ["O", 0.0123, 0.5386, 0.8964], ["O", 0.7472, 0.9247, 0.7985], ["O", 0.5938, 0.5193, 0.7265], ["Ba", 0.7868, 0.9051, 0.6082], ["O", 0.3511, 0.7173, 0.647], ["O", 0.5318, 0.2977, 0.7657], ["Ba", 0.5146, 0.4999, 0.9452], ["Ba", 0.9756, 0.6693, 0.6179], ["O", 0.5755, 0.7394, 0.8394], ["O", 0.3218, 0.4842, 0.7073], ["Al", 0.4901, 0.1579, 0.6], ["O", 0.1634, 0.8674, 0.9603], ["O", 0.2949, 0.9084, 0.7523], ["O", 0.3174, 0.6622, 0.7473], ["Ba", 0.4119, 0.0247, 0.85], ["Ba", 0.1473, 0.5267, 0.6752], ["Al", 0.7159, 0.9167, 0.8332], ["Ba", 0.4388, 0.4438, 0.8393], ["O", 0.75, 0.2866, 0.6874], ["O", 0.7785, 0.5881, 0.7703], ["O", 0.3743, 0.0473, 0.8007], ["O", 0.182, 0.8164, 0.8738], ["O", 0.1656, 0.8484, 0.5856], ["Ba", 0.1602, 0.6105, 0.8376], ["Ba", 0.9179, 0.2034, 0.7033], ["O", 0.3035, 0.3009, 0.9755], ["O", 0.9818, 0.1305, 0.9757], ["O", 0.9426, 0.0517, 0.7375], ["O", 0.2113, 0.3573, 0.7575], ["Ba", 0.1944, 0.0906, 0.7355], ["Ba", 0.4645, 0.7526, 0.7912], ["O", 0.4882, 0.1596, 0.634], ["O", 0.5827, 0.4624, 0.8876], ["O", 0.1666, 0.9661, 0.6904], ["Al", 0.2285, 0.4864, 0.7352], ["O", 0.4984, 0.5355, 0.7784], ["Ba", 0.7055, 0.0539, 0.8983], ["O", 0.3297, 0.4087, 0.5772], ["Al", 0.3371, 0.8113, 0.7299], ["O", 0.6732, 0.0355, 0.8496], ["O", 0.0246, 0.6841, 0.6669], ["O", 0.8641, 0.9192, 0.848], ["Al", 0.0074, 0.6812, 0.8806], ["O", 0.1963, 0.738, 0.708], ["Al", 0.4513, 0.2851, 0.8923], ["Ba", 0.0877, 0.2974, 0.6071], ["Ba", 0.7353, 0.3569, 0.8563], ["O", 0.1765, 0.7501, 0.8004], ["Al", 0.1681, 0.9989, 0.5986], ["O", 0.0687, 0.2627, 0.6557], ["O", 0.0172, 0.4805, 0.9605], ["O", 0.5441, 0.8073, 0.9173], ["O", 0.3376, 0.2051, 0.866], ["Al", 0.4504, 0.2292, 0.7965], ["Ba", 0.1132, 0.2831, 0.9346], ["Ba", 0.6902, 0.7267, 0.8827], ["O", 0.9315, 0.7368, 0.7156], ["Al", 0.6023, 0.4798, 0.7609], ["O", 0.6051, 0.3101, 0.9638], ["Ba", 0.3434, 0.74, 0.6001], ["Ba", 0.742, 0.1916, 0.6407], ["O", 0.8438, 0.1594, 0.5899], ["Ba", 0.2976, 0.2234, 0.6591], ["O", 0.9262, 0.7472, 0.9017], ["O", 0.6272, 0.3199, 0.5882], ["O", 0.3955, 0.2562, 0.7051], ["O", 0.0376, 0.0282, 0.5853]]}, "definitions": "The barrier for holes is the channel's valence edge less the insulator's, and that for electrons is the insulator's conduction edge less the channel's. By our own rule, the glass's valence edge passes over one filled level for every 20 anions, which in oxides usually puts it 0.2 to 0.7 eV under the highest, and with nitrogen can put it further. Its conduction edge passes over up to as many empty levels that are spread over fewer than ten atoms.", "run_times": ["r²SCAN and HSE06 on the channel's crystal (4 atoms): 11 s on 16 vCPUs (Intel Xeon).", "melt, quench and vibrations of the glass with PET-MAD, 6 runs (99 atoms): 1,815 to 1,906 s each on 4 vCPUs (AMD EPYC).", "r²SCAN relaxation of the glass in the DFT code, 6 runs (99 atoms): 139 to 745 s each on 16 vCPUs (AMD EPYC, Intel Xeon).", "levels of the glass in the DFT code, once with HSE06 and twice with dielectric-dependent PBE0, 6 runs (99 atoms): 243 to 497 s each on 16 vCPUs (AMD EPYC, Intel Xeon).", "melt and quench of the insulator on the channel with PET-MAD, 10 runs (278 atoms): 665 to 1,303 s each on 16 vCPUs (AMD EPYC, Intel Xeon).", "r²SCAN relaxation of the stack in the DFT code, 10 runs (368 atoms): 548 to 1,265 s each on 16 vCPUs (AMD EPYC, Intel Xeon)."]}